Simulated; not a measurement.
{"formula": "VAl3", "space_group": "I4/mmm", "property": "the formation energy and the cohesive energy", "method": {"name": "the RPA on formation and cohesion, starting from the crystal as relaxed in r²SCAN", "program": "VASP 6.6.1", "as_run": ["VASP calculated the energy by the RPA, with exact exchange, on r²SCAN's orbitals, for the structure that r²SCAN relaxed, and moved no atom."], "by_quantity": ["formation energy: RPA"], "in_general": "Exact exchange plus correlation in the random-phase approximation (RPA), on r²SCAN's orbitals, for the relaxed crystal, its elements and most free atoms, without vibrations. It takes metals and magnets. In our tests it missed 41 measured formation enthalpies by 0.05 eV per atom on average, and r²SCAN by 0.07. Twelve light insulators' cohesive energies were 0.1 to 0.4 eV per atom below the measurements in Goldzak et al. (2022). VASP gives the exchange and correlation energies. In a second check, our DFT code repeats them for the crystal and most elements, but no free atom. Our own scripts combine and extrapolate runs with several cutoffs, k-meshes, boxes and frozen cores.", "caveats": ["The error is judged from the changes with the k-mesh and from tests against a second program. It leaves out the RPA's own error.", "The RPA's orbitals, r²SCAN's and not PBEsol's, were chosen here partly because they matched measured energies and volumes slightly better, in tests that may have included this crystal."]}, "notes": ["VASP calculated the energy by the RPA, with exact exchange, on r²SCAN's orbitals, for the structure that r²SCAN relaxed, and moved no atom.", "The exact exchange has a correction for the frozen outer core of Al, from separate runs with and without those shells in the valence.", "The error is judged from the changes with the k-mesh and from tests against a second program. It leaves out the RPA's own error. Between two forms of one formula the elements cancel, which usually leaves an error of 0.01 to 0.025 eV per atom. The calculations went as far as 125 k-points for VAl₃, with reduced cutoffs on the finest mesh."], "structure": {"cell": {"a": 3.744, "c": 8.24}, "sites": [["V", "2a", 0, 0, 0], ["Al", "2b", 0, 0, 0.5], ["Al", "4d", 0, 0.5, 0.25]], "relaxed_in": "r²SCAN", "starting_structure": "a calculated one from the Materials Project"}, "values": {"formation_energy_by_the_RPA_in_eV_per_atom": -0.31, "cohesive_energy_by_the_RPA_in_eV_per_atom": null}, "notes_on_the_results": {"notes": ["Formation energy by the RPA: −0.31 ± 0.03 eV per atom, from bcc V (space group Im-3m) and fcc Al (space group Fm-3m), whose energies were found beforehand. Solid V and Al are as r²SCAN+rVV10 relaxed them.", "r²SCAN itself gives a formation energy of −0.336 eV per atom.", "There is no cohesive energy by the RPA, since this set-up has no energy for a free atom of V. r²SCAN itself gives a cohesive energy of 4.20 eV per atom."], "on_the_method": {"uncertainty_of_the_calculation": {"formation energy": "0.03 eV per atom"}}}, "run_times": {"this_calculation": ["Choice of k-meshes: 1 s on 4 vCPUs (AMD EPYC).", "VASP, r²SCAN ground state (4 atoms, 18×18×18 k-mesh): 62 s on 16 vCPUs (AMD EPYC).", "VASP, RPA@r²SCAN total energy with its ground state (4 atoms, 3×3×3 k-mesh, 460 eV cutoff, all bands, 307 eV response cutoff): 5.9 min on 16 vCPUs (AMD EPYC).", "VASP, EXX@r²SCAN energy with its ground state, 2 runs (4 atoms, 3×3×3 k-mesh): 25 to 37 s each on 16 vCPUs.", "VASP, RPA@r²SCAN total energy at reduced cutoffs with its ground state, 3 runs (4 atoms, 380 eV cutoff, bands to 220 eV, 150 eV response cutoff): from 72 s (3×3×3 k-mesh) to 5.7 min (5×5×5 k-mesh) on 16 vCPUs, summing to 9.7 min.", "Together these used 4.7 vCPU-hours."]}}